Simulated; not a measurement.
{"formula": "Ba2BN2Br", "space_group": "R-3m", "property": "orbital make-up of the electronic states", "method": {"name": "r²SCAN+rVV10, with Löwdin's projections of the states", "program": "our DFT code", "known_error": "In our tests on 61 crystals, our DFT code and VASP agreed within 0.05 eV on a centre and 1 point on a share nine times in ten, but another choice of orbitals often changes a share by 10 to 60% of itself, and typically moves a centre by 0.1 eV, or by 0.3 for an early metal's d and 0.7 for a metal's p."}, "notes": ["Our DFT code projects the states on free atoms' orbitals, made orthogonal by Löwdin's method, and our own script averages over energy, so counts and shares are approximate.", "A shell's centre is the mean energy of the middle 80% of its filled states, over all its element's atoms, and its marks are the means around their 10% and 90% points. Its count includes its share of the bonds, so a formally empty shell has one too.", "What a shell has below the lowest energy that is counted, as in the 2s bands of N, O and F, is left out, so its count can be short.", "Energies are from the valence-band top, and states are counted down to −12 eV, or −17 for Ba 5p. A shell may have gaps between its marks, so its centre is a mean and needn't be a level. Weight in a distant band can pull a mark far out, and the centre too.", "The shares of the highest filled and the lowest empty state are means over any states that are degenerate with them. Those within 0.3 eV can differ, since a flatter band nearby can outweigh that state.", "The empty d shell of Ba is projected on for the shares, and not for the counts.", "The d shell of Ba is wide enough to take in part of the neighbours' states, so its weight in the filled states can be too high.", "These states are calculated without spin–orbit coupling, which would split Ba 5p and Br 4p.", "The remaining notes are on the crystal's structure and ground state.", "The gap in r²SCAN+rVV10 is typically 20 to 30% too narrow, by our tests."], "caution": "Some of these results are doubtful; see the notes after them.", "values": {"filled_shells": {"Ba 5p": {"electrons_per_atom": 6.0, "centre_eV": -11.74, "lower_mark_eV": -12.4, "upper_mark_eV": -10.9}, "B 2p": {"electrons_per_atom": 1.6, "centre_eV": -2.5, "lower_mark_eV": -5.5, "upper_mark_eV": -2.2}, "N 2p": {"electrons_per_atom": 4.5, "centre_eV": -1.83, "lower_mark_eV": -4.1, "upper_mark_eV": -0.1}, "Br 4p": {"electrons_per_atom": 5.7, "centre_eV": -3.26, "lower_mark_eV": -3.7, "upper_mark_eV": -2.7}}, "shares_within_0.3_eV_of_the_valence_band_top_percent": {"N 2p": 84, "Ba 5d": 10, "Br 4p": 1, "the rest": 5}, "shares_within_0.3_eV_of_the_conduction_band_bottom_percent": {"Ba 5d": 11, "N 2p": 3, "Br 4p": 1, "the rest": 84}, "shares_of_the_highest_filled_state_percent": {"N 2p": 85, "Ba 5d": 9, "Br 4p": 1, "the rest": 5}, "shares_of_the_lowest_empty_state_percent": {"Ba 5d": 9, "N 2p": 2, "the rest": 89}}, "structure": {"cell": {"a": 4.372, "c": 27.261}, "sites": [["Ba", "6c", 0, 0, 0.2529], ["B", "3a", 0, 0, 0], ["N", "6c", 0, 0, 0.0492], ["Br", "3b", 0, 0, 0.5]], "relaxed_in": "r²SCAN+rVV10", "starting_structure": "a calculated one, made by putting other elements into a structure from the Materials Project or the Crystallography Open Database and relaxing it with the learned potential PET-OMat"}, "ground_state": {"method": "r²SCAN+rVV10", "program": "our DFT code", "energy_above_hull_meV_per_atom": 0, "magnetic_order": "none"}, "notes_on_the_results": {"notes": ["The highest energy at which Ba 5p holds most of the states is −11.14 eV, and the next band begins 7.00 eV above that.", "The rest of the states lies in shells that aren't named, such as most elements' outer s, or in no orbital, as between the atoms. At the conduction-band bottom it is so large that the named shells are a poor description. Most metals' empty p shells aren't projected on, so their neighbours' counts and shares take in part of that weight."]}, "run_times": {"this_property": ["Our DFT code, r²SCAN+rVV10 single point with density of states, 2 runs (6 atoms, 7×7×7 k-mesh, 15×15×15 k-mesh for the density of states): 10 to 13 s each on 16 vCPUs.", "Of these, the runs added for the analysis of the shells (methods run: r²SCAN+rVV10) used 3.5 vCPU-minutes.", "Of these, the runs added for the analysis of the band edges (methods run: r²SCAN+rVV10) used 2.7 vCPU-minutes.", "A calculation may also rest on runs that weren't added for it."]}}